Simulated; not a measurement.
{"formula": "Zn2Fe2OTe3", "space_group": "P-4m2", "property": "piezoelectric response", "method": {"name": "r²SCAN, from the Berry phases and stresses of strained cells, the Born charges and the vibrations at Γ, at 0 K, with those charges from Berry phases, and with the electronic permittivity in PBEsol+U (U = 3.5 eV on Fe), in its magnetic order and averaged over that order's domains", "program": "dft", "known_error": "In our tests of r²SCAN on three crystals like wurtzite, d₃₃ was 2 to 20% from the measured one, and a soft crystal's coefficients, or those whose electrons' and atoms' parts largely cancel, can be much further off; none of those tests was on a magnet."}, "notes": ["The coefficients are the independent ones of one structural domain, in Voigt's notation, with x along a and y in the plane of a and b. e is for a held strain, and d for a free crystal. Both change sign in the inverted crystal.", "The values leave out spin–orbit coupling.", "The remaining notes are on the crystal's structure and ground state.", "r²SCAN can choose the wrong magnetic order, or give one to a crystal that really has none."], "caution": "Some of these results are doubtful; see the notes after them.", "values": {"largest_longitudinal_e_C_per_m2": 0.18, "largest_longitudinal_d_pC_per_N": 4.3, "largest_shear_d_pC_per_N": 18.7, "size_of_hydrostatic_d_pC_per_N": 0.0, "largest_longitudinal_g_mV_m_per_N": 25.2, "largest_thickness_coupling_k2_percent": 0.2, "largest_shear_thickness_coupling_k2_percent": 4.3, "largest_clamped_film_e31f_C_per_m2": 0.53, "largest_harvesting_figure_GPa": 1.9, "e_C_per_m2": {"e15": 0.44, "e31": -0.4}, "d_pC_per_N": {"d15": 18.7, "d31": -7.6}, "elastic_constants_GPa": {"C11": 88.6, "C12": 36.1, "C13": 50.3, "C33": 85.4, "C44": 23.3, "C66": 15.8}}, "structure": {"cell": {"a": 3.979, "c": 11.568}, "sites": [["Zn", "2g", 0, 0.5, 0.064], ["Fe", "2g", 0, 0.5, 0.6454], ["O", "1a", 0, 0, 0], ["Te", "1d", 0, 0, 0.5], ["Te", "2f", 0.5, 0.5, 0.21]], "relaxed_in": "r²SCAN", "starting_structure": "a calculated one, made by putting other elements into a structure from the Materials Project or the Crystallography Open Database and relaxing it with the learned potential PET-OMat"}, "ground_state": {"method": "r²SCAN", "program": "dft", "energy_above_hull_meV_per_atom": 330, "magnetic_order": "antiferromagnetic"}, "notes_on_the_results": {"notes": ["Perturbation theory here doesn't take r²SCAN with spin, so the electronic permittivity, on which k² and g rest in part, is PBEsol+U's. HSE06 gave no electronic permittivity. The response to a field didn't converge with the k-points of our usual mesh, and no finer one was run. So PBEsol stood in for HSE06, with a U of 3.5 eV on Fe. In our tests PBEsol+U's value was 8 to 34% above HSE06's in seven magnets, and 81% in one with a narrow gap, so it doesn't compare well with another crystal's in HSE06.", "The longitudinal e is largest in size along (x, y, z) = (0.82, 0.00, 0.58), at +0.18 C/m². Of that, −0.80 comes from the electrons with the atoms held, and +0.98 from the atoms' shifts.", "A plate's most nearly longitudinal thickness vibration has a coupling k² of up to 0.2%, with the plate's normal along (x, y, z) = (0.82, 0.00, 0.57). Along it, the static permittivity with the cell held is 18.6, and the stiffness against stretching is 92 GPa. A shear thickness vibration's k² is up to 4.3%, with the normal along a. Its motion is along (x, y, z) = (0.00, 0.00, 1.00), with an e of 0.44 C/m² in size and a stiffness at zero field of 23.3 GPa. The static permittivity along that normal is 20.5.", "In a film that its substrate holds in the plane, the transverse coefficient e₃₁,f, which is the charge on its faces for a stretch in the plane, is up to 0.53 C/m² in size, with the film's normal along (x, y, z) = (0.65, 0.00, 0.76). With that normal, e₃₁,f is −0.53 C/m² for a stretch along (x, y, z) = (0.76, 0.00, −0.65), against +0.18 for one across that. Of the −0.53, +0.34 comes from the electrons with the atoms held, and −0.87 from the atoms' shifts, to which the vibration at 199 cm⁻¹ (66% Fe and 30% Te, by kinetic energy) gives −0.58. The harvesting figure e₃₁,f²/ε is up to 1.9 GPa, with the normal along (x, y, z) = (0.61, 0.00, 0.79), where the film's relative permittivity is 16.8.", "In size, the largest longitudinal d is 4.3 pC/N, along (x, y, z) = (0.82, 0.00, 0.58). The largest voltage coefficient g of a plate with electrodes on its faces, which is d over the free crystal's permittivity, both along its normal, is 25.2 mV m/N, along (x, y, z) = (0.79, 0.00, 0.62). The largest shear coefficient of any cut is 18.7 pC/N in size, with the field along a, and the shear in a plane that contains the field. The crystal isn't polar, so an equal pressure on all sides gives no polarisation.", "The electrons' and the atoms' parts largely cancel, so e and the figures that follow from it are rough.", "For comparison, the crystal was relaxed again and calculated wholly in PBEsol, with a U of 3.5 eV on Fe. Its volume there is the same. Its gap on the k-mesh is then 0.76 eV. That gives a largest longitudinal e of 0.22 C/m² and d of 6.2 pC/N. That relaxation, and any run in PBEsol with phonons or Berry phases, count in this record's times, but not in its values.", "The remaining notes are on the crystal's structure and ground state.", "Without a U, the gap in r²SCAN of a compound with moments on an open d shell can be several times too narrow."]}, "run_times": {"this_property": ["r²SCAN finite-difference Γ-point phonons with their ground state (16 atoms, 100 k-points, spin-polarised): 16 min on 16 vCPUs (Intel Xeon).", "r²SCAN single point with Berry-phase polarisation, 21 runs (16 atoms, spin-polarised): from 60 s to 5.5 min (both of those: 196 k-points) on 16 vCPUs, summing to 60 min.", "HSE06 single point (16 atoms, 24 k-points, spin-polarised): 68 s on 16 vCPUs (Intel Xeon).", "HSE06 DFPT permittivity and Born charges with their ground state (16 atoms, 24 k-points, spin-polarised): 77 min on 32 vCPUs (Intel Xeon).", "PBEsol+U single point, 9 runs (16 atoms, spin-polarised): from 11 s (18 k-points, light settings) to 54 s (100 k-points) on 4 vCPUs, summing to 4.2 min.", "PBEsol+U search for the lowest filling of the orbitals, 3 runs (16 atoms, 8 k-points, spin-polarised, light settings): 14 to 58 s each on 4 vCPUs, summing to 93 s.", "PBEsol+U single point with band energies, 4 runs (16 atoms, 100 k-points, spin-polarised): from 24 s (bands at 30 k-points) to 57 s (bands at 95 k-points) on 16 vCPUs, summing to 2.6 min.", "PBEsol+U single point with band energies, 6 runs (16 atoms, 100 k-points, spin-polarised): from 31 s to 56 s (both of those: bands at 7 k-points) on 4 vCPUs (Intel Xeon), summing to 4.4 min.", "PBEsol+U DFPT permittivity and Born charges with their ground state (16 atoms, 64 k-points, further k-points of its own for the field's response, spin-polarised): 4.2 min on 16 vCPUs (AMD EPYC).", "PBEsol+U relaxation (16 atoms, 48 k-points, spin-polarised, 6 steps): 16 s on 16 vCPUs (AMD EPYC).", "PBEsol+U DFPT Γ-point phonons, permittivity and Born charges with their ground state (16 atoms, 64 k-points, 240-point k-mesh for the field's response in a reduced basis, spin-polarised): 25 min on 32 vCPUs (AMD EPYC).", "PBEsol+U DFPT Γ-point phonons with their ground state (16 atoms, 252 k-points, spin-polarised): 80 min on 32 vCPUs (AMD EPYC).", "PBEsol+U single point with Berry-phase polarisation, 7 runs (16 atoms, 256 k-points, spin-polarised): 41 to 75 s each on 16 vCPUs, summing to 7.4 min.", "Together these used 122 vCPU-hours."]}}